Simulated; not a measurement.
{"formula": "Ti2Ge", "space_group": "P-62m", "property": "relaxed structure and formation energy", "method": {"name": "r²SCAN", "program": "dft", "known_error": "On alloys and other crystals with few anions or none in our tests, it missed measured formation enthalpies by 0.05 eV per atom and volumes by 1.5% on average. Its competing phases and elements may have used one too. Put on one zero, their energies agreed within 0.13 meV per atom in nine of ten, but about one magnetic run in fifty ended in another state."}, "notes": ["A learned potential took the relaxation's first steps, and DFT finished it. No distortion of lower symmetry was looked for, except any that an order of spins or orbitals brings, so the crystal may be unstable against one.", "The hull is built from a list of measured and predicted phases of these elements, in the same method. Most of those were relaxed by a learned potential and then loosely by DFT, which in a few left the potential's cell as it was.", "In our tests the cohesive energies of 22 transition metals missed by 0.4 eV per atom on average, and a compound carries its elements' errors in proportion.", "The states at the Fermi level are averaged over about 0.1 eV.", "A label such as Ti1 counts that element's sites, in the structure's order.", "The formation energy is relative to ω-Ti (lower in r²SCAN than its usual form) and diamond Ge."], "structure": {"cell": {"a": 6.928, "c": 3.517}, "sites": [["Ti", "3f", 0.4032, 0, 0], ["Ti", "3g", 0.7411, 0, 0.5], ["Ge", "1a", 0, 0, 0], ["Ge", "2d", "1/3", "2/3", 0.5]], "relaxed_in": "r²SCAN", "before_relaxation": {"source": "a calculated one from the Alexandria database", "space_group": "P-62m", "cell": {"a": 6.966, "c": 3.517}, "sites": [["Ti", "3f", 0.402, 0, 0], ["Ti", "3g", 0.7399, 0, 0.5], ["Ge", "1a", 0, 0, 0], ["Ge", "2d", "1/3", "2/3", 0.5]]}}, "values": {"formation_energy_eV_per_atom": -0.671, "energy_above_hull_meV_per_atom": 0, "cohesive_energy_eV_per_atom": 5.09, "band_gap_eV": 0.0, "states_at_fermi_level_per_eV_per_atom": 0.54, "unenhanced_sommerfeld_coefficient_mJ_per_K2_per_mol_of_atoms": 1.28, "density_g_per_cm3": 5.74, "volume_Å3_per_atom": 16.25, "magnetic_order": "none", "dimensions_of_bonding": 3, "is_polar": false, "nearest_neighbours_Å": {"Ti–Ge": 2.51}, "neighbours": {"Ti1": "5 Ge (4 at 2.75 and 1 at 2.79 Å) and 6 Ti (2 at 2.93 and 4 at 3.02 Å)", "Ti2": "4 Ge (2 at 2.51 and 2 at 2.61 Å) and 8 Ti (2 at 2.93, 4 at 3.02 and 2 at 3.11 Å)", "Ge1": "9 Ti (6 at 2.51 and 3 at 2.79 Å) [tricapped trigonal prism]", "Ge2": "9 Ti (3 at 2.61 and 6 at 2.75 Å)"}, "shortest_distances_of_other_pairs_Å": {"Ge–Ge": 3.52}, "lowest_mixture_of_other_formulas": [{"formula": "Ti5Ge3", "space_group": "P6_3/mcm", "share_of_atoms": 0.889, "formation_energy_eV_per_atom": -0.75, "structure_is_from": "the Materials Project"}, {"formula": "Ti", "share_of_atoms": 0.111}], "energy_above_that_mixture_meV_per_atom": -4}, "notes_on_the_results": {"notes": ["Another structure of this formula, one built by analogy with a form of Hf₂Ge, in space group I4/mcm, lies 60 meV per atom above the crystal.", "The relaxed crystal is itself among the listed phases, one from Alexandria.", "No lower state came from starting with parallel or opposed spins."]}, "run_times": {"relaxation_and_ground_state": ["The learned potential PET-MAD, first guess at the structure, which DFT may not use (9 atoms): 12 s on 4 vCPUs (AMD EPYC).", "r²SCAN single point, 8 runs (9 atoms): from 13 s (396 k-points, light settings) to 35 s (396 k-points, spin-polarised, light settings) on 4 vCPUs (AMD EPYC), summing to 2.6 min.", "r²SCAN single point, 4 runs (18 atoms, spin-polarised, light settings): from 15 s (6×6×6 k-mesh) to 27 s (216 k-points) on 16 vCPUs (AMD EPYC), summing to 96 s.", "r²SCAN relaxation (9 atoms, 396 k-points, 5 steps): 20 s on 4 vCPUs (AMD EPYC).", "r²SCAN single point with band energies (9 atoms, 396 k-points, bands at 158 k-points): 8 s on 16 vCPUs (AMD EPYC).", "Together these used 40 vCPU-minutes."]}}